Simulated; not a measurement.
{"material": "Tl(0001) on Ti-ended Ti₅Si₃(0001) (Mn₅Si₃ structure)", "family": "metal films on silicides and a germanide", "design": {"metal": "Tl(0001)", "substrate": "Ti5Si3(0001):Ti"}, "interface": "Tl(0001) on Ti-ended Ti₅Si₃(0001) (Mn₅Si₃ structure)", "metal_structure": "hcp", "model": "A clean film on a clean face, at 0 K. It is strained to a common cell with at least six of its atoms to a layer, and never to a smaller one or a multiple of that, even where the two lattices match, so it usually meets the face at many different sites. The work of adhesion is the work to part them, or twice the metal's surface energy if that is less. The contact angle follows from it by the Young–Dupré equation.", "method": "r²SCAN+rVV10 with PAW at 450 eV, in the DFT code. The learned potential PET-MAD searched for the face's reconstruction and the film's placing, and DFT relaxed the lowest that it found, with the ceramic's lower half held and the film's outer layers rigid. There is no dipole correction. Each material's crystal and surface energy, and an insulator's band edges, were calculated once beforehand, and aren't among this design's timed runs.", "check_against_measurements": {"summary": "No measurement of wetting was found for these crystals, so the values are unchecked. On insulating oxides and halides, the same method's changes were 0.73 J/m² off, against 0.84 for predicting none.", "properties": {}}, "warnings": ["This face's ending names its highest atoms, or an ionic crystal's highest cation, which needn't make up its whole outer plane."], "caution": "Some of these results are doubtful; see the notes after them.", "work_of_adhesion_J_per_m2": 0.94, "work_to_part_J_per_m2": 1.77, "work_to_part_before_sides_relax_J_per_m2": 2.03, "work_to_part_by_PET_MAD_J_per_m2": 1.49, "contact_angle_degrees": 0, "metal_surface_energy_J_per_m2": 0.47, "ceramic_surface_energy_mean_of_both_faces_J_per_m2": 2.35, "first_layer_above_highest_ceramic_atom_angstrom": 1.59, "first_layer_to_nearest_ceramic_atom": {"Tl–Ti": {"least_angstrom": 2.88, "mean_angstrom": 2.97}, "Tl–Si": {"least_angstrom": 2.96, "mean_angstrom": 3.35}}, "in_the_top_angstrom_of_a_cell_of_the_bare_face": "2 Ti", "area_angstrom2": 143.5, "film_principal_strains": [0.0232, 0.0232], "angle_as_laid_between_film_shortest_in_plane_bond_and_face_shortest_repeat_degrees": 16.1, "k_mesh": [3, 3, 1], "crystals": ["Ti₅Si₃ is indexed in P63/mcm, with a = 7.432 Å, c = 5.100 Å, as DFT relaxed it. It started from the Crystallography Open Database's entry 1541130, which PET-MAD relaxed first."], "structure_relaxed_by_PET_MAD": {"cell_angstrom": [[0.0, -12.872, 0.0], [11.148, -6.436, 0.0], [0.0, 0.0, 30.012]], "elements": ["Ti", "Ti", "Ti", "Ti", "Ti", "Ti", "Ti", "Ti", "Ti", "Si", "Si", "Si", "Si", "Si", "Si", "Si", "Si", "Si", "Ti", "Ti", "Ti", "Ti", "Ti", "Ti", "Ti", "Ti", "Ti", "Ti", "Ti", "Ti", "Ti", "Ti", "Ti", "Si", "Si", "Si", "Si", "Si", "Si", "Si", "Si", "Si", "Ti", "Ti", "Ti", "Ti", "Ti", "Ti", "Ti", "Ti", "Ti", "Ti", "Ti", "Ti", "Ti", "Ti", "Ti", "Si", "Si", "Si", "Si", "Si", "Si", "Si", "Si", "Si", "Ti", "Ti", "Ti", "Ti", "Ti", "Ti", "Ti", "Ti", "Ti", "Ti", "Ti", "Ti", "Ti", "Ti", "Ti", "Si", "Si", "Si", "Si", "Si", "Si", "Si", "Si", "Si", "Ti", "Ti", "Ti", "Ti", "Ti", "Ti", "Tl", "Tl", "Tl", "Tl", "Tl", "Tl", "Tl", "Tl", "Tl", "Tl", "Tl", "Tl", "Tl", "Tl", "Tl", "Tl", "Tl", "Tl", "Tl", "Tl", "Tl", "Tl", "Tl", "Tl", "Tl", "Tl", "Tl", "Tl", "Tl", "Tl", "Tl", "Tl", "Tl", "Tl", "Tl", "Tl", "Tl", "Tl", "Tl", "Tl", "Tl", "Tl", "Tl", "Tl", "Tl", "Tl", "Tl", "Tl", "Tl", "Tl", "Tl", "Tl"], "positions_angstrom": [[1.872, -12.871, 5.673], [9.304, -12.871, 5.673], [5.588, -6.435, 5.673], [2.779, -8.059, 5.672], [10.211, -8.059, 5.672], [6.495, -14.495, 5.672], [6.495, -11.248, 5.672], [2.78, -4.812, 5.672], [10.211, -17.684, 5.672], [4.559, -12.871, 5.5], [0.844, -6.435, 5.5], [8.275, -6.435, 5.5], [1.438, -10.383, 5.5], [8.869, -10.383, 5.5], [5.153, -3.947, 5.5], [5.153, -8.924, 5.503], [1.437, -2.487, 5.503], [8.869, -15.36, 5.503], [3.716, -10.727, 6.614], [0.0, -4.291, 6.614], [7.432, -17.163, 6.614], [0.002, -8.58, 6.614], [7.434, -8.58, 6.614], [3.718, -15.016, 6.614], [5.597, -12.871, 8.087], [1.881, -6.435, 8.087], [9.313, -6.435, 8.087], [0.918, -11.282, 8.088], [8.35, -11.282, 8.088], [4.634, -4.845, 8.088], [4.635, -8.026, 8.089], [0.919, -1.59, 8.089], [8.351, -14.462, 8.089], [2.946, -12.872, 8.052], [10.378, -12.872, 8.052], [6.662, -6.436, 8.052], [2.244, -8.986, 8.053], [9.676, -8.986, 8.053], [5.96, -15.422, 8.053], [5.96, -10.321, 8.052], [2.244, -3.885, 8.052], [9.676, -16.757, 8.052], [-0.0, -8.581, 9.327], [7.432, -8.581, 9.327], [3.716, -2.145, 9.327], [3.716, -10.727, 9.327], [-0.0, -4.291, 9.327], [7.432, -4.291, 9.327], [1.857, -12.873, 10.649], [9.279, -12.872, 10.597], [5.576, -6.436, 10.61], [2.788, -8.045, 10.608], [10.22, -8.042, 10.648], [6.511, -14.469, 10.596], [6.508, -11.272, 10.599], [2.786, -4.824, 10.617], [10.22, -17.698, 10.651], [4.506, -12.872, 10.618], [0.78, -6.435, 10.624], [8.23, -6.433, 10.626], [1.461, -10.343, 10.627], [8.895, -10.336, 10.62], [5.184, -3.89, 10.629], [5.185, -8.98, 10.617], [1.457, -2.528, 10.629], [8.896, -15.406, 10.62], [3.697, -10.736, 11.96], [11.147, -10.701, 11.964], [7.456, -4.299, 11.964], [0.002, -8.606, 11.96], [7.447, -8.561, 11.96], [3.686, -15.005, 11.962], [5.614, -12.867, 13.062], [1.887, -6.437, 13.035], [9.286, -6.432, 13.105], [0.933, -11.256, 13.104], [8.34, -11.295, 13.067], [4.627, -4.847, 13.045], [4.633, -8.015, 13.016], [0.927, -1.606, 13.112], [8.34, -14.447, 13.065], [2.957, -12.868, 13.285], [10.375, -12.873, 13.084], [6.633, -6.424, 13.222], [2.264, -8.962, 13.211], [9.664, -8.991, 13.285], [5.954, -15.415, 13.078], [5.959, -10.32, 13.086], [2.248, -3.907, 13.228], [9.671, -16.742, 13.29], [11.184, -14.874, 14.566], [7.289, -8.631, 14.563], [3.823, -2.222, 14.568], [3.833, -10.637, 14.57], [-0.011, -4.431, 14.578], [7.293, -4.206, 14.574], [4.625, -4.718, 16.133], [4.664, -7.934, 16.048], [9.354, -9.385, 16.46], [12.713, -9.233, 16.33], [6.46, -11.237, 15.967], [9.268, -12.807, 15.916], [1.829, -6.4, 16.1], [6.495, -14.443, 15.913], [9.41, -16.163, 16.458], [1.681, -10.029, 16.374], [7.919, -6.361, 16.337], [11.14, -19.228, 15.66], [3.46, -12.903, 16.476], [3.216, -2.771, 18.966], [3.666, -6.319, 18.935], [6.966, -7.603, 18.997], [10.781, -8.173, 19.027], [4.381, -9.895, 18.674], [7.941, -10.805, 19.037], [11.337, -11.509, 18.654], [5.494, -13.176, 19.027], [8.73, -14.116, 18.998], [11.975, -14.904, 18.941], [6.496, -16.759, 18.673], [9.648, -17.875, 19.083], [1.847, -12.064, 19.092], [4.244, -4.28, 21.753], [5.101, -7.745, 21.753], [8.531, -8.735, 21.753], [11.961, -9.726, 21.753], [5.959, -11.211, 21.753], [9.389, -12.201, 21.753], [1.671, -6.755, 21.753], [6.816, -14.676, 21.753], [10.246, -15.666, 21.753], [2.529, -10.22, 21.753], [7.674, -5.27, 21.753], [11.104, -19.132, 21.753], [3.386, -13.686, 21.753], [2.814, -2.794, 24.512], [3.672, -6.26, 24.512], [7.102, -7.25, 24.512], [10.532, -8.24, 24.512], [4.53, -9.725, 24.512], [7.96, -10.716, 24.512], [11.39, -11.706, 24.512], [5.387, -13.191, 24.512], [8.817, -14.181, 24.512], [12.247, -15.171, 24.512], [6.244, -16.657, 24.512], [9.675, -17.647, 24.512], [1.957, -12.201, 24.512]]}, "structure_relaxed_by_DFT": {"cell_angstrom": [[0.0, -12.872, 0.0], [11.148, -6.436, 0.0], [0.0, 0.0, 30.012]], "elements": ["Ti", "Ti", "Ti", "Ti", "Ti", "Ti", "Ti", "Ti", "Ti", "Si", "Si", "Si", "Si", "Si", "Si", "Si", "Si", "Si", "Ti", "Ti", "Ti", "Ti", "Ti", "Ti", "Ti", "Ti", "Ti", "Ti", "Ti", "Ti", "Ti", "Ti", "Ti", "Si", "Si", "Si", "Si", "Si", "Si", "Si", "Si", "Si", "Ti", "Ti", "Ti", "Ti", "Ti", "Ti", "Ti", "Ti", "Ti", "Ti", "Ti", "Ti", "Ti", "Ti", "Ti", "Si", "Si", "Si", "Si", "Si", "Si", "Si", "Si", "Si", "Ti", "Ti", "Ti", "Ti", "Ti", "Ti", "Ti", "Ti", "Ti", "Ti", "Ti", "Ti", "Ti", "Ti", "Ti", "Si", "Si", "Si", "Si", "Si", "Si", "Si", "Si", "Si", "Ti", "Ti", "Ti", "Ti", "Ti", "Ti", "Tl", "Tl", "Tl", "Tl", "Tl", "Tl", "Tl", "Tl", "Tl", "Tl", "Tl", "Tl", "Tl", "Tl", "Tl", "Tl", "Tl", "Tl", "Tl", "Tl", "Tl", "Tl", "Tl", "Tl", "Tl", "Tl", "Tl", "Tl", "Tl", "Tl", "Tl", "Tl", "Tl", "Tl", "Tl", "Tl", "Tl", "Tl", "Tl", "Tl", "Tl", "Tl", "Tl", "Tl", "Tl", "Tl", "Tl", "Tl", "Tl", "Tl", "Tl", "Tl"], "positions_angstrom": [[1.872, -12.871, 5.673], [9.304, -12.871, 5.673], [5.588, -6.435, 5.673], [2.779, -8.059, 5.672], [10.211, -8.059, 5.672], [6.495, -14.495, 5.672], [6.495, -11.248, 5.672], [2.78, -4.812, 5.672], [10.211, -17.684, 5.672], [4.559, -12.871, 5.5], [0.844, -6.435, 5.5], [8.275, -6.435, 5.5], [1.438, -10.383, 5.5], [8.869, -10.383, 5.5], [5.153, -3.947, 5.5], [5.153, -8.924, 5.503], [1.437, -2.487, 5.503], [8.869, -15.36, 5.503], [3.716, -10.727, 6.614], [0.0, -4.291, 6.614], [7.432, -17.163, 6.614], [0.002, -8.58, 6.614], [7.434, -8.58, 6.614], [3.718, -15.016, 6.614], [5.597, -12.871, 8.087], [1.881, -6.435, 8.087], [9.313, -6.435, 8.087], [0.918, -11.282, 8.088], [8.35, -11.282, 8.088], [4.634, -4.845, 8.088], [4.635, -8.026, 8.089], [0.919, -1.59, 8.089], [8.351, -14.462, 8.089], [2.946, -12.872, 8.052], [10.378, -12.872, 8.052], [6.662, -6.436, 8.052], [2.244, -8.986, 8.053], [9.676, -8.986, 8.053], [5.96, -15.422, 8.053], [5.96, -10.321, 8.052], [2.244, -3.885, 8.052], [9.676, -16.757, 8.052], [0.0, -8.581, 9.327], [7.432, -8.581, 9.327], [3.716, -2.145, 9.327], [3.716, -10.727, 9.327], [0.0, -4.291, 9.327], [7.432, -4.291, 9.327], [1.849, -12.87, 10.61], [9.271, -12.87, 10.584], [5.565, -6.434, 10.591], [2.792, -8.036, 10.592], [10.222, -8.035, 10.61], [6.514, -14.462, 10.582], [6.511, -11.277, 10.59], [2.791, -4.832, 10.598], [10.224, -17.706, 10.61], [4.507, -12.871, 10.583], [0.767, -6.434, 10.628], [8.217, -6.434, 10.595], [1.467, -10.334, 10.595], [8.894, -10.338, 10.583], [5.19, -3.88, 10.63], [5.19, -8.987, 10.615], [1.462, -2.535, 10.594], [8.895, -15.403, 10.579], [3.691, -10.757, 11.928], [11.132, -10.68, 11.93], [7.48, -4.293, 11.926], [-0.013, -8.628, 11.928], [7.474, -8.568, 11.928], [3.678, -14.981, 11.929], [5.568, -12.867, 13.034], [1.858, -6.436, 13.026], [9.28, -6.432, 13.027], [0.933, -11.251, 13.027], [8.366, -11.261, 13.032], [4.641, -4.822, 13.03], [4.652, -8.042, 13.0], [0.93, -1.611, 13.03], [8.358, -14.484, 13.028], [2.907, -12.866, 13.324], [10.379, -12.876, 13.049], [6.624, -6.422, 13.194], [2.269, -8.954, 13.2], [9.687, -8.952, 13.327], [5.954, -15.421, 13.045], [5.963, -10.32, 13.072], [2.255, -3.915, 13.219], [9.694, -16.784, 13.33], [11.216, -14.875, 14.504], [7.269, -8.572, 14.508], [3.812, -2.235, 14.506], [3.802, -10.62, 14.517], [0.03, -4.432, 14.517], [7.288, -4.258, 14.508], [4.629, -4.718, 16.068], [4.631, -7.954, 15.993], [9.294, -9.454, 16.363], [12.681, -9.208, 16.342], [6.45, -11.244, 15.865], [9.243, -12.805, 15.787], [1.798, -6.424, 16.067], [6.534, -14.437, 15.778], [9.405, -16.122, 16.375], [1.642, -10.105, 16.389], [7.97, -6.346, 16.378], [11.139, -19.258, 15.531], [3.534, -12.93, 16.409], [3.043, -2.785, 18.99], [3.691, -6.277, 18.844], [6.994, -7.484, 19.001], [10.66, -8.176, 18.927], [4.444, -9.896, 18.616], [7.927, -10.78, 19.009], [11.314, -11.558, 18.59], [5.504, -13.235, 18.986], [8.821, -14.125, 18.964], [12.14, -14.993, 18.966], [6.447, -16.7, 18.605], [9.665, -17.8, 19.006], [1.857, -12.141, 19.003], [4.248, -4.288, 21.598], [5.105, -7.753, 21.598], [8.535, -8.744, 21.598], [11.965, -9.734, 21.598], [5.963, -11.219, 21.598], [9.393, -12.209, 21.598], [1.675, -6.763, 21.598], [6.82, -14.685, 21.598], [10.25, -15.675, 21.598], [2.533, -10.229, 21.598], [7.678, -5.278, 21.598], [11.108, -19.14, 21.598], [3.39, -13.694, 21.598], [2.819, -2.802, 24.357], [3.676, -6.268, 24.357], [7.106, -7.258, 24.357], [10.536, -8.248, 24.357], [4.534, -9.734, 24.357], [7.964, -10.724, 24.357], [11.394, -11.714, 24.357], [5.391, -13.199, 24.357], [8.821, -14.19, 24.357], [12.251, -15.18, 24.357], [6.249, -16.665, 24.357], [9.679, -17.655, 24.357], [1.961, -12.209, 24.357]]}, "work_of_adhesion_is_capped": "The calculated work to part is larger than the metal's own work of cohesion, so the work of adhesion is the latter. The work to part is the interface's, and a margin of under about 0.1 J/m² doesn't settle which would break first.", "notes_on_the_results": {"warnings": ["The first layer's atoms have moved sideways against one another by 0.7 Å in rms, so that layer has turned or rearranged under the rest of the film, and the results are for that structure. In PET-MAD this placing takes 1.49 J/m² to part, against a median of 1.49 for all 16."]}, "run_times": ["search of a film's placings with PET-MAD (148 atoms): 132 s on 16 vCPUs (AMD EPYC).", "r²SCAN+rVV10 relaxation of a slab (148 atoms): 227 s on 60 vCPUs (AMD EPYC).", "r²SCAN+rVV10 relaxation of a slab, 4 runs (52 to 96 atoms): 117 to 500 s each on 16 vCPUs (AMD EPYC)."]}